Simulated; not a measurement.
{"formula": "CrNiRh", "space_group": "Imm2", "property": "plasma frequency and Fermi velocity", "method": {"name": "r²SCAN", "program": "The DFT code and BoltzTraP2 26.3.1", "known_error": "In our tests on 28 metals, its plasma frequencies missed the measured ones by 13% in the median and were mostly too high, most of all in the magnets Fe and FeSn, at 1.7 and 2.6 times the measured."}, "notes": ["BoltzTraP2 interpolated the bands from 2114 irreducible k-points. The sums over the Fermi surface are at 300 K, without spin–orbit coupling, averaged over magnetic domains. The plasma frequency is Drude's, unscreened. All electrons are taken to have one mean free path λ, which isn't calculated. Correlations that make electrons heavier are left out.", "These are the figures of the magnetic order that is given, and can change much with that order.", "The remaining notes are on the crystal's structure and ground state.", "r²SCAN puts the magnetic metals Cr, Fe and Co too low in energy beside many of their compounds, so one that has been made can seem unstable, most of all where that element is among its competing phases.", "r²SCAN can give a metal moments that are too large, or that the real one lacks, and can choose the wrong order.", "r²SCAN's large moments on Cr made several metals' volumes over 5% too large in our tests."], "values": {"plasma_frequency_eV": 3.39, "rms_fermi_velocity_1e5_m_per_s": 2.5, "resistivity_times_mean_free_path_1e-16_ohm_m2": 11.9, "lowest_plasma_frequency_eV": 3.15, "highest_plasma_frequency_eV": 3.76, "resistivity_times_mean_free_path_along_best_axis_1e-16_ohm_m2": 10.0, "resistivity_times_mean_free_path_along_worst_axis_1e-16_ohm_m2": 13.1}, "structure": {"cell": {"a": 2.643, "b": 3.605, "c": 7.817}, "sites": [["Cr", "2a", 0, 0, 0], ["Ni", "2a", 0, 0, 0.3362], ["Rh", "2a", 0, 0, 0.6691]], "relaxed_in": "r²SCAN", "starting_structure": "a calculated one from the Alexandria database"}, "ground_state": {"method": "r²SCAN", "program": "dft", "energy_above_hull_meV_per_atom": 64, "magnetic_order": "antiferromagnetic"}, "notes_on_the_results": {"notes": ["The plasma frequency is 3.76 eV along a, 3.22 along b and 3.15 along c, with a root mean square of 3.39. On their own k-mesh, these sums have 0.88 states per eV and atom at the Fermi level.", "The resistivity times λ is 10.0 × 10⁻¹⁶ Ω m² along a, 13.0 along b and 13.1 along c, with a harmonic mean of 11.9."]}, "run_times": {"this_property": ["r²SCAN single point with band energies, 8 runs (6 atoms, 4,096 k-points, spin-polarised): from 33 s (bands at 424 k-points) to 61 s (bands at 705 k-points) on 16 vCPUs (AMD EPYC), summing to 6.8 min.", "BoltzTraP2, band interpolation and Boltzmann transport, 3 runs (6 atoms, 14 bands): from 10 s (286 irreducible k-points) to 32 s (2,114 irreducible k-points) on 4 vCPUs (AMD EPYC), summing to 56 s.", "Together these used 1.9 vCPU-hours."]}}